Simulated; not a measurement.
{"material": "amorphous SiO₂/largely crystalline HfO₂ with an oxide layer of 50% Be and 50% Cs", "family": "dipole layers between amorphous silica and largely crystalline hafnia", "design": {"dopant": "Cs", "codopant": "Be", "share": 50}, "added_cations_1e14_per_cm2": {"Be": 3.63, "Cs": 3.63}, "method": "Learned potentials made this structure. NEP89 quenched the two films, and PET-MAD relaxed them, and then, with every mass set to 25 u, melted the middle of the stack at 5000 K, held it at 3200 K for 4.5 ps, cooled it to 1400 K in 9 ps and then to 100 K, and relaxed it. r²SCAN at 500 eV (PAW, Γ point, dipole correction) then relaxed it for up to 12 steps, towards 0.12 eV/Å. Atoms tagged 0 stayed where the potentials put them, and those tagged 2 moved as one body. The undoped stacks' and crystalline oxides' values were calculated beforehand in the DFT code, with the same PAW files. A threshold shift is the vacuum step of a blank, which is the same stack with a layer of HfO₂, less this stack's.", "check_against_measurements": "This method missed its check: for six elements, differences between mean shifts were 0.32 V off, where 0.25 was allowed and predicting no change gives 0.44. That supports a large change's direction, and not its size. The other quantities are unchecked. No measured shift was compared for Be. No measured shift was compared for Cs.", "limits": "There is no silicon channel, gate metal or fixed charge, and the layer was put at the interface by hand. The potentials have no explicit long-range electrostatics. PET-MAD's energies favour large dipoles more than r²SCAN's do, so it probably exaggerates differences between layers. The slab's free faces can set its gap. The melt's height is fixed by an assumed volume for each oxide, which the added thickness mostly repeats.", "note": "This is one small glass. Its step scatters from glass to glass by 0.6 to 1.2 V, depending on the layer, so only the mean of many is a prediction. A state's shares are as the DFT code divides it among the atoms, and another division would give other shares.", "zero_of_the_shifts": "The blank only adds HfO₂ to HfO₂, which should shift nothing, yet its vacuum step lies 0.26 ± 0.05 V from that of the stack with no layer, for an unknown cause. So the zero of these shifts is unsure by about that much, and those from the blank were mostly more negative than the measured ones.", "threshold_shift_of_all_cells_V": {"mean": -1.373, "standard_error": 0.101, "cells": 124, "mean_from_the_stack_with_no_layer": -1.105}, "r2SCAN": {"vacuum_step_hafnia_less_silica_eV": 0.363, "slab_gap_eV": 3.628, "highest_filled_state_shares": {"Si": 0.0, "O": 0.94, "Hf": 0.05, "Be": 0.0, "Cs": 0.01}, "lowest_empty_state_shares": {"Si": 0.22, "O": 0.7, "Hf": 0.02, "Be": 0.01, "Cs": 0.04}, "threshold_shift_V": -1.782, "largest_force_left_eV_per_angstrom": 0.076, "dopants": {"Be": {"effective_coordination_number": 2.92, "oxygen_bond_angstrom": 1.553, "share_of_its_oxygens_on_Si": 0.33, "share_of_its_oxygens_on_Hf": 0.67}, "Cs": {"effective_coordination_number": 6.78, "oxygen_bond_angstrom": 3.135, "share_of_its_oxygens_on_Si": 0.35, "share_of_its_oxygens_on_Hf": 0.69}}, "Si_O_Si_bridges": 46, "oxygens_on_one_Si": 4, "O_O_bonds": 0}, "structure_from_the_learned_potentials": {"cell_angstrom": [10.5, 10.5, 29.0], "elements": "Si O O Si Si Si Si O O Si Si O Si O O O O O O Si O O Si O O O O Si O Si O Si O O O O O O Si O O O Si O Si O Si Si O Si O Si Si O O Si O O O O O O O Si O Si O O O O O O O O O Hf Hf Hf O O O Hf O Hf O Hf O Hf Hf Hf O O O Hf O O Hf Hf O O Hf Hf O O O Hf O O Hf O O Hf O O O O O Hf Hf O O Hf O O Hf O O Hf Hf O O O O O O O O O O O Hf O O O Be O O Cs Be O O Be O Cs Cs Cs O Be", "tags": "00011000001101010111011001100101111101110100111110001101111001001010101012121222221222212211211211212121112211121121212211221222211121121121112211111111111111", "positions_angstrom": [[0.76, 0.581, 5.944], [4.452, 4.374, 8.11], [8.65, 3.185, 6.833], [3.628, 2.894, 13.407], [9.783, 4.58, 10.608], [4.683, 7.5, 6.644], [5.706, 1.906, 6.037], [0.191, 9.733, 6.651], [2.17, 0.05, 5.292], [8.631, 1.666, 6.244], [5.981, 6.81, 10.488], [4.385, 7.02, 10.318], [9.533, 9.768, 7.793], [10.387, 4.554, 13.743], [4.379, 6.017, 6.031], [0.741, 4.177, 11.196], [1.183, 1.844, 6.869], [1.605, 0.145, 10.958], [8.774, 3.586, 11.382], [7.753, 0.227, 12.633], [5.341, 3.475, 5.772], [5.691, 10.14, 9.476], [5.38, 3.98, 11.373], [3.704, 10.429, 7.547], [3.813, 7.754, 7.999], [3.975, 9.71, 11.414], [9.527, 6.136, 11.067], [9.352, 4.511, 7.437], [2.787, 3.875, 6.133], [1.106, 4.719, 12.708], [4.206, 8.718, 5.653], [7.826, 2.339, 11.592], [10.307, 9.788, 9.226], [7.722, 1.816, 13.189], [8.35, 0.812, 11.17], [6.182, 10.473, 12.262], [7.197, 1.58, 5.494], [6.332, 8.194, 11.275], [3.216, 4.36, 9.183], [6.143, 5.416, 11.294], [8.646, 0.603, 7.487], [3.972, 3.998, 10.561], [1.56, 3.396, 7.081], [2.054, 3.38, 8.626], [3.116, 7.256, 9.349], [2.383, 3.888, 13.164], [10.316, 7.072, 12.166], [3.146, 0.612, 11.155], [1.978, 8.299, 9.793], [7.62, 7.162, 7.792], [9.89, 1.242, 5.251], [4.726, 0.668, 8.577], [5.563, 9.617, 11.032], [3.325, 1.546, 12.482], [8.622, 8.436, 7.789], [0.85, 9.323, 10.362], [6.989, 6.75, 9.231], [3.78, 1.278, 9.792], [4.978, 3.637, 12.892], [9.582, 4.357, 9.033], [0.354, 4.46, 6.802], [8.294, 9.566, 13.565], [4.675, 0.869, 5.317], [4.265, 4.461, 6.486], [0.049, 8.556, 11.567], [3.661, 10.243, 5.922], [2.449, 5.793, 9.22], [8.454, 5.859, 7.208], [1.251, 6.36, 12.516], [5.608, 1.663, 7.654], [6.401, 2.785, 10.929], [6.298, 7.531, 6.905], [2.254, 5.381, 19.77], [6.558, 1.655, 23.747], [4.991, 8.396, 19.974], [5.12, 1.654, 22.221], [8.779, 0.196, 19.521], [10.376, 5.149, 22.217], [6.233, 10.403, 21.934], [9.003, 5.148, 23.685], [3.707, 6.909, 21.742], [10.37, 1.653, 22.218], [9.276, 5.536, 15.971], [5.118, 8.655, 22.227], [3.705, 10.407, 21.739], [7.706, 10.402, 23.319], [8.965, 3.394, 21.734], [1.526, 3.411, 19.518], [7.708, 6.901, 23.319], [7.709, 3.398, 23.317], [7.578, 4.24, 17.922], [5.029, 5.119, 20.059], [3.747, 8.659, 23.699], [7.304, 5.953, 16.588], [5.099, 1.809, 20.055], [8.959, 6.904, 21.734], [3.886, 1.429, 18.448], [6.225, 9.148, 18.508], [1.306, 8.654, 23.746], [0.949, 6.456, 17.462], [2.456, 6.904, 23.323], [6.121, 3.489, 19.442], [6.242, 3.402, 21.926], [10.308, 2.11, 20.064], [7.857, 10.155, 17.86], [9.006, 3.679, 19.436], [0.992, 3.401, 21.926], [6.564, 5.15, 23.747], [1.593, 10.113, 19.492], [2.698, 3.107, 17.888], [7.566, 4.938, 20.279], [2.458, 3.401, 23.32], [10.459, 0.081, 18.509], [10.402, 5.015, 20.229], [0.985, 6.903, 21.933], [2.586, 10.446, 17.865], [0.983, 10.404, 21.933], [7.846, 6.871, 19.884], [2.454, 10.405, 23.323], [8.999, 8.654, 23.689], [5.16, 2.998, 17.748], [3.85, 6.693, 19.505], [3.749, 1.654, 23.695], [3.714, 3.4, 21.738], [4.052, 4.209, 16.412], [6.234, 6.904, 21.935], [1.312, 5.151, 23.746], [10.37, 8.654, 22.219], [5.125, 5.151, 22.222], [9.243, 6.563, 18.549], [5.153, 0.026, 17.622], [10.447, 8.629, 20.153], [8.955, 10.404, 21.732], [2.393, 5.016, 15.75], [3.719, 6.125, 17.567], [6.559, 8.653, 23.749], [10.494, 3.953, 18.013], [6.605, 7.158, 18.126], [1.306, 1.657, 23.748], [2.346, 1.523, 19.895], [0.706, 6.809, 19.463], [7.755, 2.033, 19.468], [3.752, 5.152, 23.691], [8.999, 1.648, 23.692], [9.697, 5.676, 14.496], [3.835, 2.632, 14.982], [7.434, 7.517, 15.273], [0.769, 2.412, 15.688], [8.216, 8.064, 14.103], [9.437, 7.081, 13.585], [7.627, 8.92, 20.016], [2.294, 5.993, 16.883], [5.77, 5.054, 15.814], [10.166, 8.919, 16.301], [7.226, 1.904, 16.072], [4.554, 9.328, 14.888], [2.304, 8.088, 19.391], [10.208, 5.422, 17.285]]}, "structure_after_r2SCAN": {"cell_angstrom": [10.5, 10.5, 29.0], "elements": "Si O O Si Si Si Si O O Si Si O Si O O O O O O Si O O Si O O O O Si O Si O Si O O O O O O Si O O O Si O Si O Si Si O Si O Si Si O O Si O O O O O O O Si O Si O O O O O O O O O Hf Hf Hf O O O Hf O Hf O Hf O Hf Hf Hf O O O Hf O O Hf Hf O O Hf Hf O O O Hf O O Hf O O Hf O O O O O Hf Hf O O Hf O O Hf O O Hf Hf O O O O O O O O O O O Hf O O O Be O O Cs Be O O Be O Cs Cs Cs O Be", "tags": "00011000001101010111011001100101111101110100111110001101111001001010101012121222221222212211211211212121112211121121212211221222211121121121112211111111111111", "positions_angstrom": [[0.76, 0.581, 5.944], [4.452, 4.374, 8.11], [8.65, 3.185, 6.833], [3.63, 3.073, 13.359], [9.83, 4.734, 10.568], [4.683, 7.5, 6.644], [5.706, 1.906, 6.037], [0.191, 9.733, 6.651], [2.17, 0.05, 5.292], [8.631, 1.666, 6.244], [5.973, 6.884, 10.503], [4.371, 7.092, 10.344], [9.533, 9.768, 7.793], [10.455, 4.764, 13.64], [4.379, 6.017, 6.031], [0.78, 4.32, 11.137], [1.183, 1.844, 6.869], [1.669, 0.267, 10.883], [8.767, 3.876, 11.42], [7.876, 0.423, 12.434], [5.341, 3.475, 5.772], [5.676, 10.102, 9.415], [5.419, 4.046, 11.335], [3.704, 10.429, 7.547], [3.813, 7.754, 7.999], [4.028, 9.839, 11.452], [9.634, 6.334, 10.859], [9.352, 4.511, 7.437], [2.787, 3.875, 6.133], [1.18, 4.926, 12.628], [4.206, 8.718, 5.653], [7.903, 2.553, 11.487], [10.336, 9.864, 9.19], [7.801, 1.977, 13.049], [8.475, 1.074, 10.997], [6.314, 10.644, 12.072], [7.197, 1.58, 5.494], [6.322, 8.26, 11.295], [3.211, 4.377, 9.184], [6.127, 5.512, 11.33], [8.646, 0.603, 7.487], [4.0, 4.06, 10.547], [1.56, 3.396, 7.081], [2.054, 3.38, 8.626], [3.113, 7.289, 9.354], [2.532, 4.175, 12.956], [10.366, 7.239, 12.018], [3.195, 0.733, 11.171], [2.007, 8.378, 9.756], [7.62, 7.162, 7.792], [9.89, 1.242, 5.251], [4.726, 0.668, 8.577], [5.595, 9.697, 11.006], [3.28, 1.706, 12.469], [8.622, 8.436, 7.789], [0.914, 9.451, 10.308], [6.974, 6.796, 9.237], [3.852, 1.349, 9.79], [5.075, 3.624, 12.846], [9.582, 4.357, 9.033], [0.354, 4.46, 6.802], [8.495, 9.744, 13.27], [4.675, 0.869, 5.317], [4.265, 4.461, 6.486], [0.104, 8.746, 11.517], [3.661, 10.243, 5.922], [2.457, 5.822, 9.207], [8.454, 5.859, 7.208], [1.313, 6.557, 12.355], [5.608, 1.663, 7.654], [6.476, 2.939, 10.787], [6.298, 7.531, 6.905], [2.003, 6.02, 19.494], [6.312, 2.284, 23.422], [4.772, 8.972, 19.637], [4.873, 2.282, 21.896], [8.561, 0.735, 19.196], [10.129, 5.778, 21.892], [5.986, 11.031, 21.61], [8.756, 5.776, 23.36], [3.46, 7.538, 21.417], [10.124, 2.282, 21.894], [9.154, 5.84, 15.723], [4.871, 9.284, 21.902], [3.458, 11.036, 21.414], [7.459, 11.031, 22.994], [8.718, 4.022, 21.409], [1.343, 4.028, 19.281], [7.462, 7.53, 22.995], [7.462, 4.027, 22.992], [7.416, 4.76, 17.636], [4.826, 5.77, 19.733], [3.5, 9.288, 23.374], [7.198, 6.41, 16.372], [4.865, 2.431, 19.76], [8.712, 7.532, 21.41], [3.685, 2.043, 18.139], [6.002, 9.729, 18.149], [1.06, 9.283, 23.422], [0.717, 6.872, 17.156], [2.209, 7.532, 22.999], [5.913, 4.084, 19.184], [5.995, 4.03, 21.601], [10.109, 2.673, 19.791], [7.658, 10.688, 17.517], [8.803, 4.208, 19.153], [0.745, 4.03, 21.601], [6.317, 5.778, 23.422], [1.345, 10.749, 19.149], [2.529, 3.794, 17.629], [7.357, 5.508, 19.95], [2.211, 4.03, 22.996], [10.232, 0.72, 18.128], [10.16, 5.608, 19.885], [0.738, 7.532, 21.608], [2.341, 11.105, 17.535], [0.736, 11.033, 21.608], [7.483, 7.47, 19.626], [2.207, 11.033, 22.998], [8.752, 9.282, 23.365], [4.987, 3.604, 17.482], [3.579, 7.317, 19.204], [3.502, 2.283, 23.371], [3.467, 4.029, 21.413], [3.85, 4.783, 16.194], [5.987, 7.533, 21.611], [1.065, 5.78, 23.422], [10.123, 9.283, 21.894], [4.878, 5.78, 21.898], [8.946, 7.328, 18.35], [4.939, 0.645, 17.358], [10.205, 9.315, 19.821], [8.708, 11.033, 21.408], [2.304, 5.7, 15.33], [3.488, 6.691, 17.266], [6.312, 9.281, 23.425], [10.342, 4.38, 17.736], [6.366, 7.723, 17.747], [1.059, 2.286, 23.423], [2.142, 2.138, 19.575], [0.399, 7.425, 19.135], [7.537, 2.578, 19.19], [3.505, 5.781, 23.367], [8.752, 2.277, 23.367], [9.659, 5.888, 14.297], [3.691, 3.015, 14.951], [7.38, 7.837, 14.926], [0.638, 2.476, 15.644], [8.261, 8.282, 13.809], [9.432, 7.229, 13.368], [7.342, 9.537, 19.705], [2.094, 6.557, 16.564], [5.578, 5.627, 15.574], [9.954, 9.363, 16.053], [6.905, 2.377, 15.78], [4.369, 8.151, 14.404], [2.019, 8.693, 18.98], [10.208, 5.683, 16.871]]}, "run_times": ["melt and quench of 2 cells with the learned potential PET-MAD, 64 runs (158 atoms): 2,095 to 4,221 s each on 4 vCPUs (AMD EPYC, Intel Xeon).", "r²SCAN relaxation, 125 runs (158 atoms): 93 to 1,151 s each on 16 vCPUs (AMD EPYC, Intel Xeon).", "HSE06 single point, 4 runs (158 atoms): 336 to 896 s each on 16 vCPUs (AMD EPYC, Intel Xeon)."]}